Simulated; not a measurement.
{"formula": "Sr2Sb2O7", "space_group": "Imma", "property": "surface energy and band edges", "of": {"face": "(1 1 0)", "terminations": ["half a plane of O, with O at 0.44 Å and 2 O at 0.99 Å beneath it as cut", "half a plane of O, with O at 0.44 Å and 2 O at 0.99 Å beneath it as cut"]}, "method": {"name": "r²SCAN on a slab, with HSE06 for the band edges that are marked so", "program": "dft", "known_error": "In our tests on ten faces, ionisation energies were on average 0.4 eV off in HSE06 and 0.8 in r²SCAN, and up to 1.1 and 1.7 too low (MgO), and seven faces' affinities 0.3 and 0.4 eV off on average, and up to 0.9 and 1.2; the surface energy is untested."}, "notes": ["The band edges are the crystal's own, and leave out the face's states in the gap, which either side may hold.", "The cut leaves half of one plane on each side, and a face that ends in a whole plane can have very different values.", "The cut breaks 10.1 Sr–O (2.51 to 2.86 Å) and 6.1 Sb–O (2.01 to 2.03 Å) bonds per nm², for the two new faces together.", "The slab's two sides end in the same planes, but their atoms may lie differently, so its energy and stress are their means, and any pair of numbers has one for each.", "The slab is bare and stoichiometric. A learned potential (PET-OMat) chose its cut and starting positions, from which r²SCAN relaxed it, with its middle held. A reconstruction may have been missed.", "The values leave out spin–orbit coupling.", "The remaining notes are on the crystal's structure and ground state.", "The gap in r²SCAN is typically 20 to 30% too narrow, by our tests."], "caution": "Some of these results are doubtful; see the notes after them.", "values": {"mean_surface_energy_J_per_m2": 1.16, "ionisation_energy_eV": [6.65, 6.65], "electron_affinity_eV": [4.34, 4.35], "ionisation_energy_hse06_eV": [7.47, 7.47], "electron_affinity_hse06_eV": [4.13, 4.13], "filled_surface_states_above_valence_top_eV": 0.87, "mean_tensile_surface_stress_averaged_over_directions_N_per_m": 0.9, "outer_atoms_move_out_from_slab_middle_A": [{"O": -0.15}, {"O": -0.11}]}, "structure": {"cell": {"a": 7.483, "b": 10.4, "c": 7.713}, "sites": [["Sr", "4a", 0, 0, 0], ["Sr", "4c", 0.25, 0.25, 0.25], ["Sb", "4b", 0, 0, 0.5], ["Sb", "4d", 0.25, 0.25, 0.75], ["O", "4e", 0, 0.25, 0.8467], ["O", "8h", 0, 0.0913, 0.2819], ["O", "16j", 0.203, 0.1188, 0.5695]], "relaxed_in": "r²SCAN", "starting_structure": "a calculated one from the Materials Project", "slab": {"atoms": 132, "thickness_A": 18.2, "surface_cell": {"a": 7.48, "b": 13.22, "gamma": 87.9}}}, "ground_state": {"method": "r²SCAN", "program": "dft", "energy_above_hull_meV_per_atom": 0, "magnetic_order": "none"}, "notes_on_the_results": {"notes": ["The surface stress isn't converged with thickness: a thinner slab gives 0.7 N/m."]}, "run_times": {"this_property": ["The learned potential PET-OMat, first guess at the structure, which DFT may not use (22 atoms): 12 s on 4 vCPUs (Intel Xeon).", "The learned potential PET-OMat, screening and relaxations of candidate slabs, 5 runs (at most 128 atoms): from 87 s (1 face) to 7.5 min (13 faces) on 16 vCPUs, summing to 15 min.", "r²SCAN single point, 28 runs: from 15 s (44 atoms, 24 k-points) to 15 min (132 atoms, 40 k-points, cell with vacuum) on 16 vCPUs (AMD EPYC), summing to 67 min.", "r²SCAN single point, 5 runs (22 atoms): from 14 s (36 k-points) to 28 s (108 k-points) on 4 vCPUs (AMD EPYC), summing to 95 s.", "r²SCAN relaxation in a fixed cell, 4 runs (cell with vacuum): from 54 s (66 atoms, 6 k-points, 6 steps) to 3.2 min (132 atoms, 6 k-points, 6 steps) on 16 vCPUs (AMD EPYC), summing to 8.6 min.", "r²SCAN single point with band energies, 2 runs (cell with vacuum): 3.9 min (110 atoms, 12 k-points, bands at 14 k-points) and 6.4 min (132 atoms, 6 k-points, bands at 17 k-points) on 16 vCPUs (AMD EPYC).", "r²SCAN single point with band energies (22 atoms, 3×3×3 k-mesh, bands at 1 k-point): 10 s on 4 vCPUs (AMD EPYC).", "HSE06 single point with band energies (22 atoms, 3×3×3 k-mesh, bands at 2 k-points): 26 s on 16 vCPUs (AMD EPYC).", "HSE06 single point, 2 runs (cell with vacuum): 29 min (88 atoms, 2 k-points) and 2.0 h (66 atoms, 6 k-points) on 16 vCPUs (AMD EPYC).", "Together these used 67 vCPU-hours.", "These runs were for 8 cuts of its faces together."]}}